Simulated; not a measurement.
{"formula": "V6Mo", "space_group": "R-3", "property": "electric field gradients and quadrupole couplings", "method": {"name": "r²SCAN", "program": "dft", "known_error": "In our tests on 74 crystals, 83 quadrupole couplings of various elements lay typically 10% from the measured ones, and within 25% four times in five, though small ones can be far off."}, "notes": ["The gradients are for atoms at rest. Vzz is the tensor's principal value of largest size. A coupling is the size of eQVzz/h, for the isotope's tabulated quadrupole moment Q (Stone, IAEA, INDC(NDS)-0833, 2021)."], "caution": "Some of these results are doubtful; see the notes after them.", "structure": {"cell": {"a": 11.189, "c": 2.629}, "sites": [["V", "18f", 0.049, 0.2414, 0.6763], ["Mo", "3a", 0, 0, 0]], "relaxed_in": "r²SCAN", "starting_structure": "a calculated one from the Alexandria database"}, "values": {"sites": {"V": {"Vzz_1e21_V_per_m2": 0.54, "asymmetry": 0.63, "Vzz_axis": "at 40° to its shortest bond (to V)", "isotope": "51V", "quadrupole_coupling_size_MHz": 0.681, "highest_NQR_line_MHz": 0.14}, "Mo": {"Vzz_1e21_V_per_m2": -0.38, "asymmetry": 0.0, "isotope": "95Mo", "quadrupole_coupling_size_MHz": 0.201, "highest_NQR_line_MHz": 0.06}}}, "ground_state": {"method": "r²SCAN", "program": "dft", "energy_above_hull_meV_per_atom": 16, "magnetic_order": "none"}, "notes_on_the_results": {"notes": ["By Löwdin's projections, V's d orbitals hold 4.01 electrons, and dxy + dx²−y² − (dxz + dyz)/2 − dz² is −0.02, with z along the axis of Vzz. These counts move charge from anions to cations, so they compare only between sites with like neighbours, and to about 0.03 electron. A positive imbalance makes Vzz more positive, but uneven p orbitals, which aren't counted, often outweigh it.", "At Mo, a coarser mesh of k-points may change the gradient by up to a quarter, or by 0.04 × 10²¹ V/m² where it is small.", "The remaining notes are on the crystal's structure and ground state.", "Another structure of this formula, one built by analogy with a form of V₃W₃Mo, in space group C2/m, lies 8 meV per atom below the crystal."]}, "run_times": {"this_property": ["r²SCAN single point with electric field gradients, 2 runs (7 atoms): 8 s (2,160 k-points) and 19 s (5,103 k-points) on 16 vCPUs (AMD EPYC).", "r²SCAN single point (7 atoms, 1,280 k-points): 22 s on 4 vCPUs (AMD EPYC).", "Together these used 8.7 vCPU-minutes."]}}